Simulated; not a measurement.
{"formula": "Mn3Co4Ga", "space_group": "I4/mmm", "property": "magnetic moments under pressure", "method": {"name": "r²SCAN, from cells of slightly less and more volume with the shape and atoms relaxed, at 0 K", "program": "dft", "known_error": "In our tests of r²SCAN on three strongly magnetic metals, the net moment's fall with pressure was within 12% of the measured one in two of them, but three times too small in YFe₂, and in 29 crystals whose d ln m/d ln V was 1 or more, another meta-GGA found no magnetic order in half, and typically differed by a factor of two in the rest."}, "notes": ["r²SCAN can give V, Cr or Mn moments that are too large, or that the real metal lacks, and may then make it far too soft. In one test, on ten metals in which a third or more of the atoms were of those elements and had at least 1 μB, three bulk moduli were 24 to 43% below the measured ones, and the rest within 18%.", "The remaining notes are on the crystal's structure and ground state.", "r²SCAN puts the magnetic metals Cr, Fe and Co too low in energy beside many of their compounds, so one that has been made can seem unstable, most of all where that element is among its competing phases.", "r²SCAN can give a metal moments that are too large, or that the real one lacks, and can choose the wrong order.", "r²SCAN's large moments on Mn made several metals' volumes over 5% too large in our tests."], "values": {"log_moment_slope_with_log_volume": 0.46, "hydrostatic_bulk_modulus_GPa": 197}, "structure": {"cell": {"a": 4.003, "c": 11.417}, "sites": [["Mn", "2a", 0, 0, 0], ["Mn", "4e", 0, 0, 0.2513], ["Co", "8g", 0, 0.5, 0.1286], ["Ga", "2b", 0, 0, 0.5]], "relaxed_in": "r²SCAN", "starting_structure": "a calculated one from the Alexandria database"}, "ground_state": {"method": "r²SCAN", "program": "dft", "energy_above_hull_meV_per_atom": 46, "magnetic_order": "ferromagnetic"}, "notes_on_the_results": {"notes": ["With 2% less and more volume (steps of 0.02 in ln V), and the shape and atoms relaxed, in the same magnetic order, the pressure changes by +4.14 and −3.72 GPa, which is a bulk modulus of 197 GPa. Each 1% of volume changes a by 0.32% and c by 0.37%.", "The integral of the spin density's size, which is 1.75 μB per atom, changes by −0.87% when squeezed and by +0.97% when stretched, so d ln m/d ln V is 0.46. The net moment changes by −0.061 and +0.078 μB per formula unit."]}, "run_times": {"this_property": ["r²SCAN relaxation in a fixed cell, 5 runs (8 atoms, 864 k-points, spin-polarised): from 11 s to 22 s (both of those: 3 steps) on 16 vCPUs (AMD EPYC), summing to 75 s."]}}